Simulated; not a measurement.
{"formula": "SrTaO2N", "space_group": "Pmc2_1", "property": "elastic stiffness", "method": {"name": "r²SCAN, from the stresses under strains of about 1% with the atoms relaxed, at 0 K", "program": "dft", "known_error": "In our tests of r²SCAN on semiconductors and insulators without moments, the bulk modulus was typically 6% from the measured one (167 crystals), and the shear modulus 4%, mostly too high (57)."}, "notes": ["The constants are the independent ones, in Voigt's notation, with x along a and y in the plane of a and b.", "The first three moduli are a polycrystal's, as Hill's means of Reuss's and Voigt's bounds, and they give the sound speeds and the Debye temperature. The hydrostatic bulk modulus is a single crystal's, in the limit of zero pressure. The minimum conductivity is Cahill's estimate of what vibrations alone would carry in the same solid fully disordered, at high temperature, and isn't the crystal's.", "An elastically stable crystal can still have unstable vibrations.", "The values leave out spin–orbit coupling.", "The remaining notes are on the crystal's structure and ground state.", "The gap in r²SCAN is typically 20 to 30% too narrow, by our tests."], "values": {"bulk_modulus_GPa": 166, "shear_modulus_GPa": 96.6, "young_modulus_GPa": 243, "poisson_ratio": 0.26, "elastically_stable": true, "elastic_constants_GPa": {"C11": 357, "C12": 133, "C13": 110, "C22": 291, "C23": 66.4, "C33": 259, "C44": 74.3, "C55": 104, "C66": 113}, "density_g_per_cm3": 7.89, "hydrostatic_bulk_modulus_GPa": 162, "bulk_modulus_bounds_GPa": [162, 170], "shear_modulus_bounds_GPa": [95.1, 98.1], "universal_anisotropy_index": 0.21, "bulk_over_shear_modulus": 1.71, "young_moduli_along_x_y_z_GPa": [270, 239, 223], "linear_compressibilities_along_x_y_z_per_TPa": [1.08, 2.3, 2.81], "longitudinal_sound_speed_km_per_s": 6.11, "transverse_sound_speed_km_per_s": 3.5, "mean_sound_speed_km_per_s": 3.89, "debye_temperature_K": 489, "minimum_lattice_thermal_conductivity_W_per_m_K": 1.3}, "structure": {"cell": {"a": 3.973, "b": 5.775, "c": 5.77}, "sites": [["Sr", "2a", 0, 0.2352, 0], ["Ta", "2b", 0.5, 0.2665, 0.499], ["O", "2a", 0, 0.2288, 0.4699], ["O", "2b", 0.5, 0.015, 0.2035], ["N", "2b", 0.5, 0.4894, 0.7396]], "relaxed_in": "r²SCAN", "starting_structure": "a calculated one from the Alexandria database"}, "ground_state": {"method": "r²SCAN", "program": "dft", "energy_above_hull_meV_per_atom": 0, "magnetic_order": "none"}, "run_times": {"this_property": ["r²SCAN relaxation in a fixed cell for the elastic constants, 6 runs (10 atoms, 128 k-points): from 9 s (6 steps) to 21 s (7 steps) on 16 vCPUs, summing to 1.7 min.", "r²SCAN relaxation in a fixed cell for the elastic constants (10 atoms, 128 k-points, 5 steps): 23 s on 4 vCPUs (Intel Xeon).", "Together these used 29 vCPU-minutes."]}}